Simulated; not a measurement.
{"series": "Reduction of M(VI) with 1 × fluoride, at a net charge of 0, to M(V), with a proton for each electron", "what_changes": "the element M", "about": "These values are gathered from the members' own records, and the series may have further members that aren't given here. A pair of members is compared in the methods that have both. The methods disagree on it if two put it in opposite orders, each by more than any stated margin, and it's otherwise too close to tell if one is within that margin. Signs are counted likewise. A percentage is null where the mean size is within the margin. Agreement between methods doesn't show that they're right.", "quantities": [{"quantity": "standard potential against the hydrogen electrode, in V, with 12 outer waters", "methods_and_checks": ["Single points in def2-TZVPD and SMD water, with any CCSD(T) in a local approximation (DLPNO) and near its basis limit, on B3LYP-D4's structures and vibrations of the lowest forms that a learned potential proposed, at 25 °C. Any CCSD(T) has ωB97M-V's outer waters. All methods share their arrangements, which scatter by about 6 kJ/mol a solute, so small differences between members may be chance. Against 76 potentials that were measured, or follow from measured constants, ωB97M-V's values with 12 outer waters were 0.20 V off on average (34% of their mean size), with a mean error of +0.12. The other methods' average misses were: PBE0-D3(BJ) 0.19, r²SCAN-D4 0.31, CCSD(T) 0.08 (on 12). Between like-charged cases that differ only in the ion or the ligand, the 104 changes were off by 35% of their measured mean size, and 96% of the 83 of 0.2 V or more had the right sign. Within one oxidation state, the 46 changes were off by 14% of their measured mean size, and 100% of the 35 of 0.2 V or more had the right sign. The check of ωB97M-V, whose marks were 0.3 V, 50% and 85%, was passed."], "members": [{"member": "Mo", "note": "[MoO₂F(OH)(H₂O)₂] + H⁺ + e⁻ ⇌ [MoOF(OH)₂(H₂O)₂].", "ωB97M-V": 0.39, "PBE0-D3(BJ)": 0.26, "r²SCAN-D4": -0.11}, {"member": "W", "note": "[WO₂F(OH)(H₂O)₂] + H⁺ + e⁻ ⇌ [WOF(OH)₂(H₂O)₂].", "ωB97M-V": -0.26, "PBE0-D3(BJ)": -0.35, "r²SCAN-D4": -0.64}], "agreement": {"margin": 0.05, "all methods": {"on_each_member's_sign": {"agree": 1, "disagree": 1}, "on_each_pair's_order": {"agree": 1, "disagree": 0}}, "PBE0-D3(BJ) against ωB97M-V": {"on_each_member's_sign": {"agree": 2, "disagree": 0}, "on_each_pair's_order": {"agree": 1, "disagree": 0}, "mean_difference": -0.11, "mean_absolute_difference_as_percent_of_the_mean_size": 33.8, "mean_absolute_difference_in_changes_between_members_as_percent_of_their_mean_size": 6.2}, "r²SCAN-D4 against ωB97M-V": {"on_each_member's_sign": {"agree": 1, "disagree": 1}, "on_each_pair's_order": {"agree": 1, "disagree": 0}, "mean_difference": -0.44, "mean_absolute_difference_as_percent_of_the_mean_size": 135.4, "mean_absolute_difference_in_changes_between_members_as_percent_of_their_mean_size": 18.5}}}, {"quantity": "standard potential against the hydrogen electrode, in V, with no outer waters", "methods_and_checks": ["Single points in def2-TZVPD and SMD water, with any CCSD(T) in a local approximation (DLPNO) and near its basis limit, on B3LYP-D4's structures and vibrations of the lowest forms that a learned potential proposed, at 25 °C. Each species' form was chosen by ωB97M-V, allowing for outer waters, and so needn't be its lowest without them, or in another method. Against 76 potentials that were measured, or follow from measured constants, ωB97M-V's values with no outer waters were 0.47 V off on average (83% of their mean size), with a mean error of +0.43. The other methods' average misses were: PBE0-D3(BJ) 0.36, r²SCAN-D4 0.27, LC-ωPBE-D3(BJ) 0.44, CCSD(T) 0.29 (on 12). Between like-charged cases that differ only in the ion or the ligand, the 104 changes were off by 29% of their measured mean size, and 99% of the 83 of 0.2 V or more had the right sign. Within one oxidation state, the 46 changes were off by 18% of their measured mean size, and 100% of the 35 of 0.2 V or more had the right sign. The check of ωB97M-V, whose marks were 0.3 V, 50% and 85%, was missed."], "members": [{"member": "Mo", "note": "[MoO₂F(OH)(H₂O)₂] + H⁺ + e⁻ ⇌ [MoOF(OH)₂(H₂O)₂].", "ωB97M-V": 0.22, "PBE0-D3(BJ)": 0.09, "r²SCAN-D4": -0.27, "LC-ωPBE-D3(BJ)": 0.3}, {"member": "W", "note": "[WO₂F(OH)(H₂O)₂] + H⁺ + e⁻ ⇌ [WOF(OH)₂(H₂O)₂].", "ωB97M-V": -0.45, "PBE0-D3(BJ)": -0.55, "r²SCAN-D4": -0.84, "LC-ωPBE-D3(BJ)": -0.37}], "agreement": {"margin": 0.05, "all methods": {"on_each_member's_sign": {"agree": 1, "disagree": 1}, "on_each_pair's_order": {"agree": 1, "disagree": 0}}, "PBE0-D3(BJ) against ωB97M-V": {"on_each_member's_sign": {"agree": 2, "disagree": 0}, "on_each_pair's_order": {"agree": 1, "disagree": 0}, "mean_difference": -0.115, "mean_absolute_difference_as_percent_of_the_mean_size": 34.3, "mean_absolute_difference_in_changes_between_members_as_percent_of_their_mean_size": 4.5}, "r²SCAN-D4 against ωB97M-V": {"on_each_member's_sign": {"agree": 1, "disagree": 1}, "on_each_pair's_order": {"agree": 1, "disagree": 0}, "mean_difference": -0.44, "mean_absolute_difference_as_percent_of_the_mean_size": 131.3, "mean_absolute_difference_in_changes_between_members_as_percent_of_their_mean_size": 14.9}, "LC-ωPBE-D3(BJ) against ωB97M-V": {"on_each_member's_sign": {"agree": 2, "disagree": 0}, "on_each_pair's_order": {"agree": 1, "disagree": 0}, "mean_difference": 0.08, "mean_absolute_difference_as_percent_of_the_mean_size": 23.9, "mean_absolute_difference_in_changes_between_members_as_percent_of_their_mean_size": 0.0}}}]}